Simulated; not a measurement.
{"guest": "Ir", "face": "C54-TiSi₂(131)", "about": "Ir in place of Si, from the face inwards. That bears on whether it gathers at the face of a growing film of TiSi2, or is buried in it. The face was cut from the crystal with a = 4.81, b = 8.27, c = 8.54 Å, with Si and Ti outermost.", "method": "Plane-wave PAW DFT in VASP 6.6.1, with its usual datasets at 450 eV. rev-vdW-DF2 made the structures, from the proposals of the learned potential PET-MAD. RPBE, BEEF-vdW and r²SCAN+rVV10 are single points on those, with all lengths scaled to each one's own lattice. The face is an ideal one, in a small cell with no other defect, and energies are electronic unless they say otherwise. The slab is Ti20Si40, 9.8 Å thick with its lowest 18 atoms held, in a cell of 0.74 nm² by 23.3 Å. Its k-mesh is 3×2 shifted for structures and 4×4 shifted for energies, which are extrapolated from a Gaussian smearing of 0.2 eV, and have a dipole correction. The slab's runs have no spin, and each state was tested for a magnet from one start in rev-vdW-DF2. Against rev-vdW-DF2's, lengths are +0.7% in RPBE, -0.1% in BEEF-vdW, -0.4% in r²SCAN+rVV10. The guest is counted from solid Ir, and the atom that it replaces from solid Si, which needn't be in equilibrium with this compound.", "search": "One Si atom was replaced in each of 4 of its planes. At each site, PET-MAD relaxed 32 starts up to 1.5 Å off the site, and DFT the lowest one or two that stayed within 2.4 Å of it and left the other atoms on theirs. Any structure in which whole planes of the film had slid was set aside, even if lower, since these values are for the unfaulted film. The guest may be lower between the atoms, on top of the face, or where a neighbour has filled the site, none of which is sought here, and nor is any barrier.", "known_errors": ["Our check against measurements, mostly quoted ones, had only lone atoms in pure metals, with no halogen and only two on a lattice site. It added the interstitials' zero-point energies. For the deepest H's energy against the enthalpy of solution in the bulk, in 14 cases (H), rev-vdW-DF2 was off by a mean 0.11 eV (24% of their mean size), and by 21% in the changes between them, which met our mark. The first figure is 42% in RPBE, 52% in BEEF-vdW and 23% in r²SCAN+rVV10. For the face's state against the deepest, beside the enthalpy of segregation, in 15 cases (C, S, Si and H), rev-vdW-DF2 was off by a mean 0.29 eV (23% of their mean size), and by 56% in the changes between them, which missed our mark. The first figure is 25% in RPBE, 25% in BEEF-vdW and 30% in r²SCAN+rVV10. Those on a lattice site were off by 0.70 eV (50%) and 0.75 eV (79%), against measurements that we had marked beforehand as weak.", "In random samples, the differences between a case's states and tops moved by a mean 0.01 eV (1% of their mean size) and at most 0.10 eV, in 174 cases, with two more k-points each way in rev-vdW-DF2. Lone atoms' formation energies then moved by a mean 0.01 eV (1% of their mean size) and at most 0.14 eV, in 171 cases. The Bader charges' grid wasn't tested.", "Our DFT code, a second code with its own datasets, differed on the energies between states and tops by a mean 0.02 eV (1% of their mean size) and at most 0.14 eV, in 122 cases, and in r²SCAN+rVV10 by a mean 0.02 eV (1% of their mean size) and at most 0.15 eV, in 122 cases. It didn't repeat the formation energies.", "On lattice sites, a larger slab moved those differences in rev-vdW-DF2 by a mean 0.11 eV (13% of their mean size) and at most 0.53 eV, in 18 cases, and the formation energies by a mean 0.09 eV (5% of their mean size) and at most 0.59 eV, in 20 cases.", "Between the atoms, a larger slab moved those differences in rev-vdW-DF2 by a mean 0.08 eV (4% of their mean size) and at most 0.37 eV, in 9 cases, and the formation energies by a mean 0.05 eV (4% of their mean size) and at most 0.20 eV, in 9 cases.", "With three times the starts, on the same potential, 1 of 119 states and 1 of 15 tops were new or over 0.05 eV lower."], "sites": [{"site_under_the_outermost_atoms_Å": 0.0, "the_guest_lies": "in the site", "formation_energy_eV": {"rev-vdW-DF2": 0.63, "RPBE": 0.45, "BEEF-vdW": 0.51, "r²SCAN+rVV10": 0.63, "range": "0.18 eV, 32% of their mean size", "signs": "agree"}, "energy_over_that_at_4.6_Å_eV": {"rev-vdW-DF2": -0.37, "RPBE": -0.46, "BEEF-vdW": -0.52, "r²SCAN+rVV10": -0.41, "range": "0.15 eV, 34% of their mean size", "signs": "agree"}, "in_rev-vdW-DF2": {"move_off_the_site_Å": 0.25, "height_over_the_clean_face's_outermost_atoms_Å": -0.06, "nearest_neighbours_Å": {"Ti": [2.52, 2.53, 2.64, 2.96], "Si": [2.56, 2.58, 2.72, 2.83]}, "bader_charge_e": -1.23, "largest_move_of_a_film_atom_Å": 0.2, "it_and_its_neighbours_Å": "Ir 0.00 0.00 -0.06; Ti 0.96 2.27 -0.59; Ti -1.12 0.41 -2.30; Si -2.54 -0.18 0.17; Si 1.43 -2.08 -0.57; Ti -1.15 -2.29 -0.66; Si 1.58 0.40 -2.25; Si -1.76 2.17 -0.48; Ti 2.96 -0.14 -0.03"}}, {"site_under_the_outermost_atoms_Å": 0.5, "the_guest_lies": "beside or over the vacancy, rather than in it", "formation_energy_eV": {"rev-vdW-DF2": -0.13, "RPBE": -0.31, "BEEF-vdW": -0.12, "r²SCAN+rVV10": -0.33, "range": "0.21 eV, 94% of their mean size", "signs": "agree"}, "energy_over_that_at_4.6_Å_eV": {"rev-vdW-DF2": -1.13, "RPBE": -1.22, "BEEF-vdW": -1.15, "r²SCAN+rVV10": -1.37, "range": "0.24 eV, 20% of their mean size", "signs": "agree"}, "in_rev-vdW-DF2": {"move_off_the_site_Å": 1.47, "height_over_the_clean_face's_outermost_atoms_Å": -0.5, "nearest_neighbours_Å": {"Si": [2.33, 2.33, 2.38], "Ti": [2.52, 2.69, 2.77, 2.85]}, "bader_charge_e": -1.8, "largest_move_of_a_film_atom_Å": 1.02, "it_and_its_neighbours_Å": "Ir 0.00 0.00 -0.50; Si 0.88 -2.01 0.28; Si -2.07 0.74 0.29; Si -0.74 -1.21 -2.40; Ti -0.10 2.49 -0.16; Ti -0.08 1.22 -2.89; Ti -2.14 -1.72 -0.12; Ti 1.95 -1.18 -2.21"}}, {"site_under_the_outermost_atoms_Å": 2.8, "the_guest_lies": "beside or over the vacancy, rather than in it", "formation_energy_eV": {"rev-vdW-DF2": 0.41, "RPBE": 0.23, "BEEF-vdW": 0.43, "r²SCAN+rVV10": 0.3, "range": "0.20 eV, 58% of their mean size", "signs": "agree"}, "energy_over_that_at_4.6_Å_eV": {"rev-vdW-DF2": -0.59, "RPBE": -0.68, "BEEF-vdW": -0.6, "r²SCAN+rVV10": -0.73, "range": "0.14 eV, 22% of their mean size", "signs": "agree"}, "in_rev-vdW-DF2": {"move_off_the_site_Å": 1.21, "height_over_the_clean_face's_outermost_atoms_Å": -1.79, "nearest_neighbours_Å": {"Si": [2.48, 2.48, 2.5, 2.52, 2.58], "Ti": [2.57, 2.61]}, "bader_charge_e": -1.54, "largest_move_of_a_film_atom_Å": 1.16, "it_and_its_neighbours_Å": "Ir 0.00 0.00 -1.79; Si 0.69 -0.36 0.56; Si 0.69 2.29 -2.44; Si -1.42 -1.98 -2.35; Si 1.41 -2.04 -2.23; Ti 2.29 0.30 -2.93; Si -0.69 1.66 0.06; Ti -2.19 -0.39 -0.44"}}, {"site_under_the_outermost_atoms_Å": 4.6, "the_guest_lies": "in the site", "formation_energy_eV": {"rev-vdW-DF2": 1.0, "RPBE": 0.91, "BEEF-vdW": 1.03, "r²SCAN+rVV10": 1.03, "range": "0.12 eV, 12% of their mean size", "signs": "agree"}, "in_rev-vdW-DF2": {"move_off_the_site_Å": 0.11, "height_over_the_clean_face's_outermost_atoms_Å": -4.56, "nearest_neighbours_Å": {"Si": [2.51, 2.58, 2.63, 2.73, 2.75], "Ti": [2.53, 2.64, 2.69, 2.76, 2.8]}, "bader_charge_e": -1.36, "largest_move_of_a_film_atom_Å": 0.1, "it_and_its_neighbours_Å": "Ir 0.00 0.00 -4.56; Si -0.71 1.70 -2.85; Ti 0.67 2.37 -5.16; Si 1.30 -2.15 -5.16; Si 1.26 -0.71 -2.37; Ti -1.41 -2.16 -5.17; Ti 2.69 -0.08 -4.58; Si 1.29 0.53 -6.91; Si -2.75 -0.05 -4.58; Ti -1.42 -0.68 -2.30; Ti -1.42 0.54 -6.91"}}], "doubts": ["Some of these results are doubtful; see the notes after them."], "notes_on_the_results": {"doubts": ["The state at 0.0 Å isn't the lowest that was found. A structure with one of the film's atoms moved by over 1.5 Å lies 0.09 eV lower, in rev-vdW-DF2 on the structures' mesh, and such structures weren't sought for themselves.", "The state at 0.5 Å isn't the lowest that was found. A structure with one of the film's atoms moved by over 1.5 Å lies 0.36 eV lower, in rev-vdW-DF2 on the structures' mesh, and such structures weren't sought for themselves."]}, "run_times": ["rev-vdW-DF2 single points on a crystal at several volumes in VASP, 3 runs (1 to 6 atoms): 359 to 784 s each on 16 vCPUs (AMD EPYC).", "RPBE single points on a crystal at several volumes in VASP, 3 runs (1 to 6 atoms): 23 to 281 s each on 16 vCPUs (AMD EPYC).", "BEEF-vdW single points on a crystal at several volumes in VASP, 3 runs (1 to 6 atoms): 226 to 917 s each on 16 vCPUs (AMD EPYC, Intel Xeon).", "r²SCAN+rVV10 single points on a crystal at several volumes in VASP, 3 runs (1 to 6 atoms): 80 to 1,004 s each on 16 vCPUs (AMD EPYC).", "a search with the learned potential PET-MAD, 5 runs (60 atoms): 39 to 70 s each on 16 vCPUs (AMD EPYC, Intel Xeon).", "rev-vdW-DF2 relaxation of a slab in VASP, with the learned potential PET-MAD choosing the steps, 10 runs (60 atoms): 651 to 11,464 s each on 16 vCPUs (AMD EPYC, Intel Xeon).", "rev-vdW-DF2 single point on a slab in VASP, with Bader's charges by critic2, 6 runs (60 atoms): 597 to 1,747 s each on 16 vCPUs (AMD EPYC, Intel Xeon).", "RPBE, BEEF-vdW and r²SCAN+rVV10 single points on a slab in VASP, 5 runs (60 atoms): 2,307 to 7,223 s each on 16 vCPUs (AMD EPYC, Intel Xeon).", "rev-vdW-DF2 test for spin in VASP, 5 runs (60 atoms): 1,137 to 3,774 s each on 16 vCPUs (AMD EPYC, Intel Xeon)."]}